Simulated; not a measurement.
{"formula": "GdAuPb", "space_group": "F-43m", "property": "relaxed structure and formation energy", "method": {"name": "r²SCAN", "program": "our DFT code", "known_error": "On alloys and other crystals with few anions or none in our tests, it missed measured formation enthalpies by 0.05 eV per atom and volumes by 1.5% on average. Its competing phases and elements may have used one too. Put on one zero, their energies agreed within 0.13 meV per atom in nine of ten, but about one magnetic run in fifty ended in another state."}, "notes": ["A learned potential took the relaxation's first steps, and DFT finished it. No distortion of lower symmetry was looked for, except any that an order of spins or orbitals brings, so the crystal may be unstable against one.", "The values with spin–orbit coupling rest on a further run, with no atom moved and the spins started along c. All the others leave it out. In our tests on six compounds, our DFT code and VASP differed by 0.01 eV per atom on average in the coupling's effect on the formation energy.", "The hull is built from a list of measured and predicted phases of these elements, in the same method. Most of those were relaxed by a learned potential and then loosely by DFT, which in a few left the potential's cell as it was.", "In our tests the cohesive energies of 22 transition metals missed by 0.4 eV per atom on average, and a compound carries its elements' errors in proportion.", "Without spin–orbit coupling, which lowers free atoms of Tl, Pb, Bi and Po, the cohesive energy is too high.", "The formation energy is relative to ferromagnetic hcp Gd, fcc Au and fcc Pb.", "r²SCAN can choose the wrong magnetic order in a metal."], "caution": "Some of these results are doubtful; see the notes after them.", "values": {"formation_energy_eV_per_atom": -0.785, "energy_above_hull_meV_per_atom": 0, "cohesive_energy_eV_per_atom": 4.21, "band_gap_eV": 0.0, "states_at_fermi_level_per_eV_per_atom": 0.02, "unenhanced_sommerfeld_coefficient_mJ_per_K2_per_mol_of_atoms": 0.05, "density_g_per_cm3": 11.65, "volume_Å3_per_atom": 26.67, "magnetic_order": "antiferromagnetic", "kind_of_order_is_decided_in_this_method": true, "net_moment_μB_per_formula_unit": 0.0, "formation_energy_with_spin_orbit_eV_per_atom": -0.807, "band_gap_with_spin_orbit_eV": 0.0, "states_at_fermi_level_with_spin_orbit_per_eV_per_atom": 0.06, "dimensions_of_bonding": 3, "is_polar": false, "nearest_neighbours_Å": {"Au–Pb": 2.96, "Gd–Au": 2.96}, "neighbours": {"Gd": "4 Au at 2.96 Å and 6 Pb at 3.42 Å", "Au": "4 Pb at 2.96 Å and 4 Gd at 2.96 Å", "Pb": "4 Au at 2.96 Å and 6 Gd at 3.42 Å"}, "lowest_mixture_of_other_formulas": [{"formula": "Gd2Au2Pb", "space_group": "P4/mbm", "share_of_atoms": 0.833, "formation_energy_eV_per_atom": -0.822, "structure_is_by_analogy": true}, {"formula": "Pb", "share_of_atoms": 0.167}], "energy_above_that_mixture_meV_per_atom": -100}, "measured": ["Measured at an unlisted temperature: a = 6.775 Å (Marazza et al., Journal of the Less Common Metals, 1988; COD 1510160). The relaxed volume is 3.0% larger.", "Measured: volume 25.91 Å³/atom (diffraction)."], "structure": {"cell": {"a": 6.841}, "sites": [["Gd", "4a", 0, 0, 0], ["Au", "4c", 0.25, 0.25, 0.25], ["Pb", "4b", 0.5, 0.5, 0.5]], "relaxed_in": "r²SCAN", "before_relaxation": {"source": "a measured one from the Crystallography Open Database", "space_group": "F-43m", "cell": {"a": 6.775}, "sites": [["Gd", "4a", 0, 0, 0], ["Au", "4c", 0.25, 0.25, 0.25], ["Pb", "4b", 0.5, 0.5, 0.5]]}}, "notes_on_the_results": {"notes": ["The states at the Fermi level are averaged over about 0.1 eV. Its bands overlap so little that this average may be what gives it most of them, so they and the Sommerfeld coefficient are only rough.", "Learned potentials relaxed some other structures of this formula and put them higher, and DFT didn't calculate them. The nearest is in space group P6_3/mmc, and is estimated to lie about 170 meV per atom higher.", "The relaxed crystal is itself among the listed phases, one from the Materials Project, and the Materials Project or the COD lists a sample in its space group.", "Any gap is under 0.05 eV, as the valence and conduction bands touch or nearly do. They are at most 0.01 eV apart.", "With spin–orbit coupling it has no gap, as the valence and conduction bands overlap by at least 0.03 eV. Without it there is none, as they touch."]}, "run_times": {"relaxation_and_ground_state": ["Our DFT code, r²SCAN single point, 5 runs (spin-polarised): from 7 s (3 atoms, 5×5×5 k-mesh) to 31 s (12 atoms, 128 k-points, light settings) on 4 vCPUs (AMD EPYC), summing to 80 s.", "Our DFT code, r²SCAN single point (6 atoms, 1,372 k-points, spin-polarised): 17 s on 16 vCPUs (AMD EPYC).", "Our DFT code, r²SCAN relaxation (3 atoms, 8×8×8 k-mesh, spin-polarised, 4 steps): 12 s on 4 vCPUs (AMD EPYC).", "Our DFT code, r²SCAN relaxation (3 atoms, 14×14×14 k-mesh, spin-polarised, 3 steps): 13 s on 16 vCPUs (Intel Xeon).", "Our DFT code, r²SCAN single point with band energies, 3 runs (6 atoms, 1,372 k-points, spin-polarised): from 15 s (bands at 3 k-points) to 41 s (bands at 522 k-points) on 16 vCPUs (AMD EPYC), summing to 82 s.", "Our DFT code, r²SCAN single point with density of states (6 atoms, 108 k-points, 864-point k-mesh for the density of states, spin-polarised): 28 s on 4 vCPUs (AMD EPYC).", "Our DFT code, r²SCAN+SOC single point with density of states (6 atoms, 108 k-points, 864-point k-mesh for the density of states): 2.2 min on 16 vCPUs (AMD EPYC).", "Our DFT code, r²SCAN+SOC single point with band energies (6 atoms, 108 k-points, bands at 9 k-points): 3.2 min on 4 vCPUs (AMD EPYC).", "Together these used 85 vCPU-minutes."]}}